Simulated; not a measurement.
{"formula": "PtSe2", "space_group": "P-3m1", "property": "the gap and the moments in a hybrid functional", "method": {"name": "a hybrid functional, starting from the crystal as relaxed in r²SCAN", "program": "dft", "settings": {"hybrid": "PBE0"}, "run_in": "PBE0", "as_run": ["The DFT code calculated the crystal as relaxed in r²SCAN, with no atom moved, in PBE0, which has 25% exact exchange at every range, with the rest of exchange and correlation from PBE."], "in_general": "Bands and any moments are made self-consistent in the hybrid from the ground state's magnetic order, with atoms held and without spin–orbit coupling. The less a crystal screens, the more exact exchange it needs. In our tests against 125 nonmagnetic solids' measured gaps, HSE06 was mostly nearer where PBE0 gave under 5 eV, which averaged 0.5 too wide. PBE0 was nearer above. Beyond 6.5 eV both fell short. The DFT code gives the levels and the moments, and our own scripts find the band edges among them."}, "notes": ["The DFT code calculated the crystal as relaxed in r²SCAN, with no atom moved, in PBE0, which has 25% exact exchange at every range, with the rest of exchange and correlation from PBE."], "structure": {"cell": {"a": 3.717, "c": 5.831}, "sites": [["Pt", "1a", 0, 0, 0], ["Se", "2d", "1/3", "2/3", 0.2249]], "relaxed_in": "r²SCAN", "starting_structure": "a measured one from the Crystallography Open Database"}, "values": {"band_gap_by_PBE0_in_eV": 1.44}, "notes_on_the_results": {"notes": ["Band gap (PBE0): 1.44 eV, indirect, from a point near k = (0.01, 0.11, 0.05) to a point near k = (0, 0.27, 0.32). The least direct gap is 1.86 eV, at a point near k = (0, 0.25, 0.27). r²SCAN's own gap is 0.55 eV, and its least direct gap is 0.86 eV. Here k is in the reciprocal axes of the conventional cell."]}, "run_times": {"this_calculation": ["PBE0 single point (3 atoms, 243 k-points): 8 s on 16 vCPUs (AMD EPYC).", "PBE0 single point with band energies (3 atoms, 243 k-points, bands at 4 k-points): 21 s on 16 vCPUs (AMD EPYC).", "Together these used 7.7 vCPU-minutes."]}}